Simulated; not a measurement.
{"stack_from_the_bottom_up": "Mo(110) | about 7 Å of melt-quenched MoO2 | Mo(110)", "subject": "The electrical resistance and the adhesion of a thin melt-quenched film between two conductors, as at the floor of a via in a chip's wiring.", "series": ["Mo(110) | about 7 Å of melt-quenched MoO2 | another conductor (what changes is that conductor, and with it the match of the lattices)", "Films of melt-quenched MoO2 between two crystals of Mo(110) (what changes is the film's thickness)"], "method": {"structure": "Plane-wave PAW r²SCAN in our DFT code, at 0 K, with a smooth cutoff centred on 540 eV and no spin–orbit coupling. The slab has 168 atoms and 84 Å², with vacuum beyond it and a dipole correction. Its crystals share one plane lattice, at which each bulk was relaxed along the normal. Each lead's outer planes keep that bulk's spacing, and the upper ones move as one block. The rest was relaxed with 10 k-points in the plane and 0.2 eV of Gaussian smearing, with spin. The samples were first relaxed without spin.", "search": "The film's atoms were placed at random and heated to 3750 K between frozen leads, at a chosen density, on the learned potential PET-MAD-XS. It was cooled at once or within up to 7 ps (with every mass set to 40 u), and then briefly warmed to 700 K with the leads and its thickness free. Of 45 such quenches, PET-MAD picked the lowest that kept both leads whole and were nowhere much ordered, or else the least ordered. r²SCAN relaxed 3, which can order one further, and its lowest is given. So they're small samples of a very fast quench, chosen against order, and neither the film's lowest form nor a deposited film.", "resistance": "Landauer transmission at zero bias between two semi-infinite perfect crystals, from plane-wave PAW DFT in our DFT code, in r²SCAN, PBEsol and LDA, all on one structure. The junction's potential comes from a slab of 288 atoms, with about 15 Å or more of each crystal, k-points that span 38 Å or more, a Gaussian smearing of 0.1 eV and no search for lower electronic states. Each crystal's potential comes from a bulk run of its own. The plane waves fade out smoothly around 540 eV in r²SCAN, 510 eV in PBEsol and 540 eV in LDA. The conductance per area, G, is averaged over the electrons' energies at 300 K, with the atoms at rest, and is summed over 62 inequivalent k-points in r²SCAN, on a fixed mesh of 12×10. With G₁ and G₂ the perfect crystals' ballistic conductances, the specific resistance is 1/G − (1/G₁ + 1/G₂)/2, a formula that takes the arriving electrons' directions to be randomised. G is both spins' sum, as if they mixed freely in the crystals. 1 fΩ m² is 10⁻¹⁵ Ω m².", "adhesion": "The stack is parted at the weakest rigid cut that was found, which may run through the film, along one of its faces or just inside a lead. The rigid work of separation leaves each half's atoms as they were. The potentials ranked 75 partings, and r²SCAN their best. The relaxed work is the same cut's, and is lowered by any energy that the quenched film frees by rearranging, so that cut or another may relax to much less. The whole film is also parted rigidly from each lead, which strips off any of its light atoms that have bonded to that lead, and can leave one with no neighbour. Each half keeps the stack's plane lattice, and for the relaxed work was shaken and relaxed by r²SCAN, with no search for reconstructions. The energies are single points with 22 k-points and 0.15 eV of smearing, extrapolated to none, each with a search for lower electronic states, which tries other magnetic orders in r²SCAN only. PBEsol and RPBE use r²SCAN's structures, scaled evenly to their own mean volume of the two leads."}, "checks_and_errors": {"resistance": "This method missed its lab check. On sharp joins of 27 pairs of elemental metals, the main method differed from the resistances measured in cold, mostly sputtered multilayers by a factor of 1.8 on average, with 16 too high, and several off by over threefold. A magnet counted by a quarter of the sum of its two spins' resistances. Without the 4 pairs that mix most in those samples the mean factor was 1.6. Where two pairs' measurements differ by over 75%, it ordered them rightly 83% of the time. Through a layer of h-BN it was many orders of magnitude under the one measurement, whose transferred sheet may not have been in clean contact. We found no usable measurement for a conducting liner, a residue or a compound's join. As a second code, SIESTA with TBtrans repeated 88 of our smaller junctions in PBEsol, on the same structures and by the same formula. Of those, 53 had a liner or residue, and 81 were drawn at random. It gave no result on 2 more. It hadn't finished 2 more. Our DFT code's whole resistance differed from SIESTA's by a median 1.9%, and by at most 17%.", "adhesion": "Works of adhesion missed our lab check, on 12 similar pairs, nearly all with Cu. Clean cells at 0 K differed from the measurements, most of which were made hot, by 99% of their size on average (10 too high).", "our_tests_of_these_stacks": "In 12 stacks without a quenched film, longer leads with refined k-points moved the resistance by under 4%, but by 9% through graphene, and in eight denser k-points moved the work by under 1%. The other samples show how much the arrangement matters. No wider repeat or slower quench was tried.", "limits": "Each sample is one small periodic patch, whose atoms are at rest. Semilocal functionals can make an oxide or a nitride conduct too well."}, "layers_in_r²SCAN": {"lower Mo": {"crystal": "bcc", "surface_cells": 12, "principal_strains_in_the_plane_percent": [0.0, 0.0], "strain_along_the_normal_percent": 0.0}, "MoO2": {"atoms": {"Mo": 16, "O": 32}, "atoms_per_nm2": 57.0, "range_of_their_heights_A": 6.7}, "upper Mo": {"crystal": "bcc", "surface_cells": 12, "principal_strains_in_the_plane_percent": [0.0, 0.0], "strain_along_the_normal_percent": 0.0, "least_angle_between_its_closest_rows_and_those_of_the_crystal_below_deg": 0}}, "resistance": {"by_method": {"r²SCAN": {"specific_resistance_fOhm_m2": 8.08, "conductance_per_fOhm_m2": 0.1118, "perfect_crystal's_ballistic_conductance_per_fOhm_m2": 1.16, "percent_of_channels_reflected": 90.3, "specific_resistance_by_spin_fOhm_m2": {"up": 17.0, "down": 15.4}, "change_in_the_resistance_on_every_other_k_point_percent": 0.2}, "PBEsol": {"specific_resistance_fOhm_m2": 6.15, "conductance_per_fOhm_m2": 0.143, "perfect_crystal's_ballistic_conductance_per_fOhm_m2": 1.2, "percent_of_channels_reflected": 88.0, "specific_resistance_by_spin_fOhm_m2": {"up": 12.7, "down": 11.9}, "change_in_the_resistance_on_every_other_k_point_percent": -0.2}, "LDA": {"specific_resistance_fOhm_m2": 5.48, "conductance_per_fOhm_m2": 0.1585, "perfect_crystal's_ballistic_conductance_per_fOhm_m2": 1.21, "percent_of_channels_reflected": 86.9, "specific_resistance_by_spin_fOhm_m2": {"up": 11.2, "down": 10.7}, "change_in_the_resistance_on_every_other_k_point_percent": -0.6}}, "range_across_methods_as_percent_of_their_mean": 39.6, "what_it_adds_to_a_via_of_10_by_10_nm_in_r²SCAN_ohm": 80.8, "spin": "r²SCAN's resistance is with spin, and with moments of up to 1.7 μB at or near the film. Without spin the same structure has 6.27 fΩ m² (22% less). PBEsol and LDA kept moments too, so the value without spin needn't be the truer one.", "r²SCAN_without_spin": {"specific_resistance_fOhm_m2": 6.27, "conductance_per_fOhm_m2": 0.1402, "perfect_crystal's_ballistic_conductance_per_fOhm_m2": 1.16, "percent_of_channels_reflected": 87.9, "change_in_the_resistance_on_every_other_k_point_percent": -1.3}}, "adhesion": {"the weakest cut": {"rigid_work_of_separation_J_m2": {"r²SCAN": 2.06, "PBEsol": 2.08, "RPBE": 1.44}, "relaxed_work_of_separation_J_m2": {"r²SCAN": 1.08, "PBEsol": 1.07, "RPBE": 0.63}, "where": "The cut leaves 14 O + 8 Mo of the film below it and 18 O + 8 Mo above.", "work_functions_of_the_relaxed_faces_in_r²SCAN_eV": {"lower half": 5.33, "upper half": 4.3}}, "lower Mo | MoO2": {"rigid_work_of_parting_the_whole_film_from_that_lead_J_m2": {"r²SCAN": 5.6, "PBEsol": 5.84, "RPBE": 4.69}}, "MoO2 | upper Mo": {"rigid_work_of_parting_the_whole_film_from_that_lead_J_m2": {"r²SCAN": 6.31, "PBEsol": 6.5, "RPBE": 5.23}}}, "other_samples": [{"r²SCAN_energy_over_the_given_form_J_m2": 0.074, "r²SCAN_specific_resistance_fOhm_m2": 9.39, "r²SCAN_rigid_work_of_separation_J_m2": 2.89, "r²SCAN_relaxed_work_of_separation_J_m2": 1.3, "notes": ["The film is disordered, apart from any layering.", "The cut leaves 19 O + 12 Mo of the film below it and 13 O + 4 Mo above.", "As the halves relaxed, 12 of the film's 48 atoms moved by over 0.5 Å, and the furthest went 1.1 Å."]}, {"r²SCAN_energy_over_the_given_form_J_m2": 0.431, "r²SCAN_specific_resistance_fOhm_m2": 8.72, "r²SCAN_rigid_work_of_separation_J_m2": 3.22, "r²SCAN_relaxed_work_of_separation_J_m2": 1.95, "notes": ["The film is disordered, apart from any layering.", "The cut leaves 28 O + 16 Mo of the film below it and 4 O above.", "As the halves relaxed, 9 of the film's 48 atoms moved by over 0.5 Å, and the furthest went 1.0 Å."]}], "bonds_and_charges_in_r²SCAN": {"MoO2": {"its_atoms": {"O": {"atoms": 32, "mean_bader_charge_e": -1.12, "mean_hirshfeld_moment_muB": 0.0}, "Mo": {"atoms": 16, "mean_bader_charge_e": 1.64, "mean_hirshfeld_moment_muB": 0.1}}, "their_neighbours": {"O-O": {"shortest_A": 2.46}, "O-Mo": {"shortest_A": 1.77, "within_2.53_A": {"for_each_atom": 3.3, "mean_A": 2.07}}, "Mo-O": {"shortest_A": 1.77, "within_2.53_A": {"for_each_atom": 4.6, "mean_A": 2.04}}, "Mo-Mo": {"shortest_A": 2.48, "within_3.48_A": {"for_each_atom": 4.9, "mean_A": 2.91}}}, "the_leads'_atoms_that_it_touches_beyond_that_range": {"Mo": {"atoms": 24, "mean_bader_charge_e": 0.37, "mean_hirshfeld_moment_muB": 0.0}}}, "the leads' deeper relaxed planes": {"lower Mo": {"Mo": {"atoms": 24, "mean_bader_charge_e": 0.02, "mean_hirshfeld_moment_muB": 0.0}}, "upper Mo": {"Mo": {"atoms": 24, "mean_bader_charge_e": 0.03, "mean_hirshfeld_moment_muB": 0.0}}}, "net_bader_charge_e_per_nm2": {"lower Mo": 4.6, "MoO2": -11.5, "upper Mo": 6.9}}, "notes": ["The film is disordered, apart from any layering: in its most ordered slice of 16 heavy atoms, the strongest Bragg peak off the normal has 0.62 of a lattice's amplitude, against 0.62 for random places.", "Of its 32 O atoms, the lower lead bonds to 6 and the upper to 8. So its formula is only what was put in, and its own metal has less O to itself than in bulk MoO2.", "As the halves relaxed, 8 of the film's 48 atoms moved by over 0.5 Å, and the furthest went 1.0 Å.", "In PBEsol and LDA: some or all of the moments that the run started with faded.", "The largest moment between the leads is 1.7 μB in r²SCAN, 1.1 μB in PBEsol and 0.4 μB in LDA.", "r²SCAN found moments of up to 1.7 μB in the stack, 1.8 μB in the upper half and 2.0 μB in the rigid upper half, counting the slab's far faces.", "PBEsol found moments of up to 0.9 μB in the stack, 1.2 μB in the upper half and 1.4 μB in the rigid upper half, counting the slab's far faces.", "RPBE found moments of up to 1.5 μB in the stack, 1.6 μB in the upper half and 1.8 μB in the rigid upper half, counting the slab's far faces."], "structure": {"about": "The relaxed slab. Its first 24 atoms and its next 24 are perfect crystal, which the lower and the upper lead continue.", "cell_A": [[8.9118, 0.0, 0.0], [-4.4559, 9.4524, 0.0], [0.0, 0.0, 40.0]], "atoms_A": [["Mo", 4.456, 3.151, 8.728], ["Mo", 6.684, 1.575, 8.728], ["Mo", 0.0, 0.0, 8.728], ["Mo", -2.228, 7.877, 8.728], ["Mo", 0.0, 6.302, 8.728], ["Mo", 2.228, 4.726, 8.728], ["Mo", 2.228, 1.575, 8.728], ["Mo", 4.456, 0.0, 8.728], ["Mo", 2.228, 7.877, 8.728], ["Mo", 4.456, 6.302, 8.728], ["Mo", -2.228, 4.726, 8.728], ["Mo", 0.0, 3.151, 8.728], ["Mo", 4.456, 1.575, 6.5], ["Mo", 6.684, 0.0, 6.5], ["Mo", 4.456, 7.877, 6.5], ["Mo", -2.228, 6.302, 6.5], ["Mo", 0.0, 4.726, 6.5], ["Mo", 2.228, 3.151, 6.5], ["Mo", 2.228, 0.0, 6.5], ["Mo", 0.0, 7.877, 6.5], ["Mo", 2.228, 6.302, 6.5], ["Mo", 4.456, 4.726, 6.5], ["Mo", 6.684, 3.151, 6.5], ["Mo", 0.0, 1.575, 6.5], ["Mo", 3.474, 8.055, 31.308], ["Mo", 5.702, 6.48, 31.308], ["Mo", -0.982, 4.904, 31.308], ["Mo", 1.246, 3.329, 31.308], ["Mo", 3.474, 1.753, 31.308], ["Mo", 5.702, 0.178, 31.308], ["Mo", 1.246, 6.48, 31.308], ["Mo", 3.474, 4.904, 31.308], ["Mo", 5.702, 3.329, 31.308], ["Mo", 7.93, 1.753, 31.308], ["Mo", 1.246, 0.178, 31.308], ["Mo", -0.982, 8.055, 31.308], ["Mo", 7.93, 0.178, 33.536], ["Mo", -3.21, 8.055, 33.536], ["Mo", -0.982, 6.48, 33.536], ["Mo", 1.246, 4.904, 33.536], ["Mo", 3.474, 3.329, 33.536], ["Mo", 5.702, 1.753, 33.536], ["Mo", 1.246, 8.055, 33.536], ["Mo", 3.474, 6.48, 33.536], ["Mo", 5.702, 4.904, 33.536], ["Mo", -0.982, 3.329, 33.536], ["Mo", 1.246, 1.753, 33.536], ["Mo", 3.474, 0.178, 33.536], ["Mo", 4.38, 7.747, 15.432], ["Mo", -2.264, 6.301, 15.47], ["Mo", -0.028, 4.693, 15.396], ["Mo", 2.179, 3.121, 15.507], ["Mo", 4.391, 1.541, 15.483], ["Mo", 6.611, 0.051, 15.446], ["Mo", 2.175, 6.312, 15.544], ["Mo", 4.332, 4.647, 15.374], ["Mo", 6.749, 3.175, 15.334], ["Mo", 0.04, 1.516, 15.325], ["Mo", 2.288, 0.021, 15.42], ["Mo", -0.119, 7.785, 15.286], ["Mo", 4.42, 6.317, 13.255], ["Mo", 6.673, 4.721, 13.176], ["Mo", 0.033, 3.121, 13.181], ["Mo", 2.244, 1.581, 13.168], ["Mo", 4.463, 0.032, 13.183], ["Mo", 2.198, 7.891, 13.194], ["Mo", 2.19, 4.733, 13.186], ["Mo", 4.435, 3.163, 13.211], ["Mo", 6.686, 1.573, 13.158], ["Mo", 4.458, 9.42, 13.232], ["Mo", -2.263, 7.879, 13.161], ["Mo", -0.019, 6.294, 13.162], ["Mo", 4.45, 4.723, 10.949], ["Mo", 6.685, 3.139, 10.959], ["Mo", 0.007, 1.569, 10.956], ["Mo", 2.23, -0.002, 10.962], ["Mo", -0.002, 7.867, 10.947], ["Mo", 2.234, 6.297, 10.967], ["Mo", 2.237, 3.151, 10.961], ["Mo", 4.457, 1.567, 10.943], ["Mo", 2.235, 9.442, 10.965], ["Mo", 4.449, 7.873, 10.958], ["Mo", -2.244, 6.298, 10.955], ["Mo", -0.002, 4.725, 10.938], ["Mo", 3.37, 3.346, 24.529], ["Mo", 5.549, 1.748, 24.629], ["Mo", 7.864, 0.041, 24.542], ["Mo", -3.216, 8.002, 24.635], ["Mo", -1.017, 6.458, 24.737], ["Mo", 1.122, 5.059, 24.634], ["Mo", 1.168, 1.872, 24.545], ["Mo", 3.447, 0.116, 24.626], ["Mo", 1.115, 8.044, 24.66], ["Mo", 3.485, 6.476, 24.747], ["Mo", 5.69, 4.871, 24.595], ["Mo", -0.993, 3.245, 24.699], ["Mo", 3.453, 4.89, 26.86], ["Mo", 5.662, 3.339, 26.839], ["Mo", 7.886, 1.751, 26.82], ["Mo", 1.213, 0.178, 26.789], ["Mo", -1.006, 8.047, 26.861], ["Mo", 1.264, 6.517, 26.901], ["Mo", 1.253, 3.298, 26.813], ["Mo", 3.436, 1.736, 26.818], ["Mo", 5.684, 0.175, 26.854], ["Mo", 3.478, 8.078, 26.884], ["Mo", 5.699, 6.484, 26.842], ["Mo", -0.982, 4.91, 26.85], ["Mo", 3.487, 6.476, 29.086], ["Mo", 5.705, 4.893, 29.089], ["Mo", -0.977, 3.319, 29.073], ["Mo", 1.24, 1.746, 29.06], ["Mo", 3.464, 0.185, 29.075], ["Mo", 1.239, 8.059, 29.084], ["Mo", 1.239, 4.904, 29.092], ["Mo", 3.466, 3.33, 29.08], ["Mo", 5.696, 1.745, 29.076], ["Mo", 7.939, 0.169, 29.086], ["Mo", -3.204, 8.059, 29.084], ["Mo", -0.986, 6.481, 29.087], ["O", -2.372, 6.472, 23.239], ["Mo", 0.733, 8.606, 17.584], ["O", 2.565, 7.591, 20.938], ["O", 5.251, 3.363, 16.7], ["Mo", -0.254, 3.253, 17.555], ["Mo", 7.031, 1.413, 22.523], ["Mo", 3.86, 4.41, 20.262], ["O", 1.842, 1.373, 19.893], ["Mo", 1.313, 0.218, 21.125], ["O", 1.842, 2.768, 17.551], ["Mo", 3.439, 6.256, 21.895], ["Mo", -0.145, 6.001, 17.672], ["Mo", 2.348, 4.722, 17.76], ["O", -1.709, 6.234, 19.014], ["O", 4.193, 5.046, 18.43], ["O", -0.219, 7.432, 21.206], ["O", 4.451, 3.109, 21.431], ["O", 2.702, 7.976, 16.727], ["O", 5.481, 6.909, 17.071], ["O", 1.34, 0.12, 17.216], ["O", -2.893, 8.138, 20.213], ["Mo", 6.186, 4.958, 17.613], ["Mo", -1.879, 6.383, 21.14], ["O", 2.608, 0.064, 22.536], ["O", 2.285, 2.606, 22.883], ["O", 6.396, 3.212, 23.371], ["O", 2.188, 4.81, 21.272], ["O", 7.512, 1.615, 16.806], ["O", 8.468, 0.435, 21.374], ["O", 5.109, 5.788, 20.917], ["O", 1.936, 6.565, 23.401], ["O", -0.592, 9.036, 19.114], ["Mo", -1.995, 8.039, 17.953], ["O", 6.338, 0.247, 18.978], ["O", 4.064, 4.949, 23.379], ["Mo", 3.001, 1.075, 18.004], ["O", 0.622, 4.498, 18.805], ["O", -0.742, 4.88, 21.587], ["O", 5.52, 0.496, 21.563], ["O", 1.141, 7.084, 18.83], ["Mo", 0.73, 4.092, 22.383], ["Mo", 5.678, 1.721, 17.898], ["Mo", 4.02, 1.554, 22.401], ["O", 4.286, 2.307, 18.989], ["Mo", 1.054, 8.394, 20.349], ["O", 6.938, 3.352, 18.579], ["O", -0.175, 2.456, 22.888], ["O", 4.185, 7.873, 23.282]]}, "run_times": ["r²SCAN relaxation of a bulk crystal, in our DFT code (1 atoms): 4 s on 8 vCPUs (AMD EPYC).", "r²SCAN relaxation of the bulk crystals on their common plane lattice, in our DFT code (1 atoms): 13 s on 8 vCPUs (AMD EPYC).", "melting and quenching of the film with the learned potentials PET-MAD-XS and PET-MAD (168 atoms): 793 s on 16 vCPUs (Intel Xeon).", "r²SCAN relaxation of the stack, in our DFT code, 6 runs (168 atoms): 80 to 140 s each on one H200.", "r²SCAN single point, in our DFT code, 33 runs (60 to 168 atoms): 39 to 302 s each on one H200.", "search for the weakest rigid cut with the learned potentials PET-MAD-XS and PET-MAD, 3 runs (168 atoms): 83 to 102 s each on 16 vCPUs (AMD EPYC, Intel Xeon).", "r²SCAN relaxation of one of the parted halves, in our DFT code, 10 runs (64 to 104 atoms): 19 to 48 s each on one H200.", "PBEsol relaxation of a bulk crystal, in our DFT code (1 atoms): 7 s on 8 vCPUs (AMD EPYC).", "PBEsol single point, in our DFT code, 8 runs (60 to 168 atoms): 22 to 78 s each on one H200.", "RPBE relaxation of a bulk crystal, in our DFT code (1 atoms): 6 s on 8 vCPUs (AMD EPYC).", "RPBE single point, in our DFT code, 9 runs (60 to 168 atoms): 22 to 51 s each on one H200.", "PBEsol single point, in our DFT code (86 atoms): 25 s on one H100.", "r²SCAN transmission in our DFT code, 3 runs (288 atoms): 378 to 424 s each on one H200.", "PBEsol transmission in our DFT code (288 atoms): 326 s on one H200.", "LDA transmission in our DFT code (288 atoms): 335 s on one H200.", "r²SCAN transmission in our DFT code (288 atoms): 187 s on one H100.", "r²SCAN single point, in our DFT code (67 atoms): 53 s on one H100."]}